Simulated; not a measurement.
{"formula": "Y3MgRh3Zn2", "space_group": "Amm2", "property": "phonon-limited electrical resistivity", "method": {"name": "Harmonic phonons and their coupling to the electrons by linear response in r²SCAN, without spin–orbit coupling, and then the Boltzmann equation, whose result our own script scales to the converged plasma energy", "program": "dft", "known_error": "In our tests it gave 0.35 to 1.6 times the measured resistivities of 37 compounds, and typically 0.85 times."}, "notes": ["Mg and Zn are ordered here on sites with like surroundings, over which a real sample may mix them at random. The resistivity is the ordered model's. Scattering by disorder is left out, and can far outweigh the phonons', so the disordered alloy's may be many times higher.", "The mesh of phonons stands for a supercell 12 Å wide. The electrons' smearing of 0.4 eV, with which the phonons were calculated, can hide a weak charge-density wave. For the sums over the Fermi surface, the phonons and their coupling were interpolated onto a much denser mesh.", "The resistivity that is given without an axis is the inverse of the conductivity's mean over directions, the mean free path is a mean too, and the plasma energy a root mean square.", "In our tests on 20 superconductors, λ in r²SCAN was typically 1.5 times the value inferred from experiment."], "caution": "Some of these results are doubtful; see the notes after them.", "values": {"resistivity_300K_microohm_cm": 35, "resistivity_by_axis_300K_microohm_cm": {"a": 32, "b": 40, "c": 36}, "resistivity_rise_300K_percent_per_K": 0.35, "resistivity_77K_microohm_cm": 6.9, "resistivity_of_8nm_wire_along_best_of_three_axes_300K_microohm_cm": 44, "current_weighted_mean_free_path_300K_nm": 5.8, "drude_lifetime_300K_fs": 10, "electronic_thermal_conductivity_by_wiedemann_franz_300K_W_per_m_K": 21, "plasma_energy_eV": 3.6, "plasma_energy_by_axis_eV": {"a": 3.9, "b": 3.4, "c": 3.6}, "root_mean_square_fermi_speed_1e6_m_per_s": 0.47, "states_of_both_spins_at_fermi_level_per_eV_per_atom": 0.44, "electron_phonon_coupling_lambda": 0.37, "transport_electron_phonon_coupling": 0.39, "phonon_energy_below_which_half_of_the_transport_coupling_lies_meV": 12, "phonon_energy_below_which_half_of_the_resistivity_at_77K_lies_meV": 11}, "structure": {"cell": {"a": 3.934, "b": 12.387, "c": 7.131}, "sites": [["Y", "2a", 0, 0, 0], ["Y", "4d", 0, 0.2108, 0.3981], ["Mg", "2b", 0.5, 0, 0.3649], ["Rh", "2a", 0, 0, 0.6133], ["Rh", "4e", 0.5, 0.1663, 0.1024], ["Zn", "4e", 0.5, 0.1239, 0.72]], "relaxed_in": "r²SCAN", "starting_structure": "a calculated one from the Open Quantum Materials Database"}, "ground_state": {"method": "r²SCAN", "program": "dft", "energy_above_hull_meV_per_atom": 10, "magnetic_order": "none"}, "notes_on_the_results": {"notes": ["The density of states is averaged over much less than 0.1 eV, and a mean over that range differs from it.", "In μΩ cm, the resistivity is 1207 times the transport coupling, λ_tr, over the square of the plasma energy in eV, times 0.98 for how fully 300 K excites the phonons, and times 1.02 for the rest: the current favours the states that scatter least, and the bands change within kT of the Fermi level. The rise with temperature and the value at 77 K are by Ziman's formula, which at 77 K lay 10 to 80% above the full Boltzmann equation in our tests.", "The wire is a square one along a, the best of three directions at right angles, whose walls scatter every electron diffusely. Wires in other directions may differ: in our two tests on cubic metals, they gave up to 7% more in NiAl, and about twice as much in ReO₃.", "The mean free path isn't scaled to the converged plasma energy, and its convergence with the mesh for the Fermi surface wasn't checked. With an eighth of the points on the mesh for the Fermi surface, the resistivity comes out within 1%, and the wire's differs by under 1%. The full mesh's density of states is within 3% of the converged one. The phonons' own mesh wasn't refined. The phonons were calculated directly at none of the wavevectors that would double the primitive cell, so an instability there could be missed."]}, "run_times": {"this_property": ["r²SCAN single point, 2 runs (9 atoms): 10 s (48 k-points) and 40 s (540 k-points) on 4 vCPUs (Intel Xeon).", "r²SCAN relaxation (9 atoms, 224 k-points, 4 steps): 15 s on 16 vCPUs (Intel Xeon).", "r²SCAN DFPT electron–phonon coupling with its ground state, Boltzmann resistivity and Eliashberg equations (9 atoms, 243 k-points, 9-point q-mesh, 4,608-point fine k- and q-mesh): 37 min on 60 vCPUs (Intel Xeon).", "Together these used 37 vCPU-hours."]}}